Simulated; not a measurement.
{"title": "A matched pair for the selective deposition of HfO₂: HfCp(OMe)₃, with aniline as the inhibitor, on Ru(0001) and on HfO₂", "precursor": "HfCp(OMe)₃ [(cyclopentadienyl)trimethoxohafnium]", "inhibitor": "aniline", "co-reactant": "H₂O [water]", "series": ["Selective deposition: each precursor, after aniline, on two surfaces. The first is bare Ru(0001), and the second is amorphous HfO₂ with 6.7 OH per nm²", "Selective deposition: HfCp(OMe)₃ [(cyclopentadienyl)trimethoxohafnium], after each inhibitor, on two surfaces. The first is bare Ru(0001), and the second is amorphous HfO₂ with 6.7 OH per nm²"], "method": "Plane-wave PAW DFT, on periodic slabs. Learned potentials quenched any glass and proposed the poses and paths, and r²SCAN+rVV10 refined the lowest, so it gives the structures, bond lengths and charges. The other functionals' energies are single points on those structures, with hybrids only where the slab has a gap. A lower pose or path may exist, and only a few sorts of first reaction were searched. On a layer those were up to three sorts at what is left of the surface, and one attack on the inhibitor.", "known_errors": "Such calculations failed our test of whether they predict a measured selectivity. A kinetic rule, which we fixed beforehand, turned their energies into a call of growth on one surface, on the other, or with no selectivity. It was right for 22 of 50 published cases (44%), where always saying “no selectivity” is right for 25. Of the 25 selective cases it got 6 and had 3 backwards, and it called 9 of the other 25 selective. Where all the functionals agreed it was right for 19 of 38. On 24 further cases it got 11, as does that same guess. This tests the slabs, the energies and that rule together, and says nothing of any one energy's accuracy. The simpler comparisons of rates that are given here weren't tested themselves, and neither they nor the methods' agreement should be read as a forecast of whether or where a film grows. Each surface is one small, ideal patch, which is taken to stay as it is. A rate is that of the most reactive site that was found, however scarce, so a face with few such sites can seem as reactive as one with many. Steps, grain boundaries, dirt, later reactions, the precursor's decomposition in the gas and the growth of nuclei are left out, so a ratio of first steps' rates isn't a film's selectivity. This method's transition states missed our check against measurements: r²SCAN+rVV10 put 18 of 19, mostly of small molecules on silicon and metals, lower against the gas than experiments do, and was off by 0.38 eV on average (76% of their mean size, or 3.7 decades in a rate at 250 °C), and rev-vdW-DF2 by 0.30 eV (59%). A second check judged r²SCAN+rVV10's mean errors by pass marks that we fixed beforehand. Its measurements are mostly of small molecules, and its desorptions mostly of weakly bound ones, near 200 K. The 55 free-energy barriers to desorption from metals were 22% off, mostly too high, which passes, but is no better than guessing one value for all (rev-vdW-DF2 was 30% off, mostly too low, and misses). Without Au and Ag r²SCAN+rVV10's error is 32%, which would miss. The 31 on bare oxides and graphite were 18% off, which passes (rev-vdW-DF2 was 29% off, and misses). The 20 prefactors of desorption were 1.5 decades off, mostly too high, which only just passes, but is no better than guessing one value for all. The 16 free-energy barriers to a first reaction on metals were 26% off, mostly too low, which misses (rev-vdW-DF2 was 26% off, mostly too low, and misses). The 14 free-energy barriers to a layer's decomposition on metals were 51% off, mostly too high, which misses, and is no better than guessing one value for all (rev-vdW-DF2 was 50% off, and misses). The worst was four times too high, in a perfect layer that left its fragments no free site, and 3 more layers gave no value. The 10 chances that a precursor reacts at a collision were 4.2 decades off, too high in 8, which misses, and is no better than guessing one value for all (rev-vdW-DF2 was 4.0 decades off, too high in 8, and misses). About half of those references are our estimates from the dose that saturates a face, whereas the calculation is for its best site. The 12 chances that H₂ or CH₄ reacts at a collision with a metal were 1.6 decades off, too high in 12, which passes (rev-vdW-DF2 was 1.0 decades off, too high in 10, and passes). The 43 full layers' densities were 27% off, which misses. On metals the outcome was right for 42 of 43 molecules that react on heating, and 18 of 27 that leave whole, which misses. Another 5 of its slowest cases hadn't ended. No rate was checked for a precursor of Mo, Ru or Hf, on a native oxide, or for any precursor on a layer.", "definitions": "Energies are electronic ones, in eV, with no zero-point term. A binding energy, a top and a reaction energy count from the surface and the molecule apart, and are negative where they lie lower. A reaction's top is its highest saddle, or what stands in for one, and its products may lie higher still. Its barrier is that top above the whole molecule's bound state, as it's given. No barrier was searched between that state and the gas or a path's start, so the desorption barrier is taken as the binding's size. A reaction's values are those of the site where its path was followed, and its product may lie lower at another. A table of the fastest reaction's rates takes each method's own fastest at each temperature. But on a layer each reaction's way in from the gas was followed too, and gives the top where it's the harder step. A layer's loss counts from the intact layer, with any co-reactant apart. It's that of one of the better-held molecules, so a weaker one may go sooner, and the last ones later. A method that has no value for it is given r²SCAN+rVV10's in the fates. Those and the uptakes are a freshly dosed layer's, before any co-reactant. A star marks what is bound to the surface, and ·H a molecule or ligand that has taken up a hydrogen.", "rates": {"about": "Rates are by transition-state theory, from each named method's energies on r²SCAN+rVV10's structures, with a value for each temperature. The spread is the range of the methods' logarithms. rev-vdW-DF2 and optB88-vdW are close kin, so their agreement shows little. Gases are ideal, with their translation, rigid rotation, symmetry number and spin. Calculated vibrations are r²SCAN+rVV10's harmonic ones, of the whole molecule and of the surface's light atoms that it engages. A small imaginary one counts as real, and any under 50 cm⁻¹ is raised to that. Estimated vibrations come from a rule of ours, which turns a gas's rigid motions into soft vibrations and is fitted to calculated ones, so their prefactors are only typical ones. On 919 calculated states, most of them outside that fit, it misses the free energy's thermal part by 12% on average (about 13-fold in a rate at 280 °C), and by far more with bulky ligands, so it's shifted to match a like calculated state where there is one. For a bulky precursor that is bonded or reacting on an insulator's layer, that shift instead comes from fits of ours to how tightly its structure is held, made on about 4,000 calculated states. With each face left out in turn, they miss those states' thermal part by 5% on average (about threefold in a rate at 250 °C). They're less sure in the most crowded states, and at a top that is no saddle. On a conductor's layer the same fits are used, and are less sure, since they were made on insulators. They're corrected there by half of their mean miss on the clean face, for that precursor or else for others. Every site is taken to cover 0.2 nm², to match the calculated one, to ignore its neighbours and to trap each molecule that strikes it while it's empty. Desorption follows from that by detailed balance. “At once” marks a constant over kT/h, about 10¹³ s⁻¹, where this theory fails and no spread is given. A reaction's rate is how fast an unreacted site is converted for good, if that were its only reaction. A product can fall back until its by-product leaves, or until a further step uses it up, which is assumed to take a second. Only the time that a site spends unreacted is counted, so a rate can exceed that step's. A layer's group that leaves as a molecule counts as lost only once it's in the gas. An H atom that splits off an arriving molecule on a metal is assumed not to return. The rate includes the wait for a molecule, so it can't exceed the collisions, and methods that all reach that limit may still differ on the barrier. Tunnelling, other conformers and a weakly bound molecule's free gliding are left out, so the spread isn't the whole error. These are single steps on an ideal face, and not rates of growth.", "celsius": [150, 250, 350], "pressures_Pa": {"precursor": 10, "inhibitor": 100, "co-reactant": 100}}, "surfaces": {"Ru(0001)": {"is": "bare Ru(0001)", "work_function_eV": {"r²SCAN+rVV10": 5.15}}, "HfO₂": {"is": "amorphous HfO₂ with 6.7 OH per nm²", "note": "This is one patch of 1.2 nm² of one glass, whose sites differ from each other and from other patches'.", "slab's_band_edges_from_the_vacuum_eV": {"r²SCAN+rVV10": {"highest_filled": -5.69, "lowest_empty": -1.4}, "HSE06-D3(BJ)": {"highest_filled": -6.39, "lowest_empty": -1.07}}}}, "precursor_on_the_clean_surfaces": {"Ru(0001)": {"whole_molecule": {"held_by": "4 bonds between its Hf and the face's Ru and 3 bonds between its O and the face's Ru", "shortest_distances_Å": {"its Hf to the face's Ru": 2.62, "its O to the face's Ru": 2.1}, "its_most_stretched_bond": "Hf–O, by 12%", "bader_charge_of_the_bound_molecule_e": -0.2, "binding_energy_eV": {"r²SCAN+rVV10": -3.01, "rev-vdW-DF2": -2.38, "optB88-vdW": -2.47, "spread": "0.63 eV (21%)"}, "vibrations": "calculated", "desorption": {"log10_prefactor_per_second_at_250_C": 22.9, "log10_rate_constant_per_second": {"r²SCAN+rVV10": [-12.2, -5.5, -1.0], "rev-vdW-DF2": [-4.7, 0.6, 4.2], "optB88-vdW": [-5.7, -0.2, 3.5], "spread": [7.5, 6.1, 5.2]}}}, "fastest_reaction_by_r²SCAN+rVV10_at_250_C": {"equation": "HfCp(OMe)₃ → C₈H₁₃HfO₃* + H*, by C–H scission", "doubts": ["Some of these results are doubtful; see the notes after them."], "sort": "scission of one of its C–H bonds", "bader_charge_of_the_gas's_atoms_at_its_end_e": -0.89, "reaction_energy_eV": {"r²SCAN+rVV10": -3.15, "rev-vdW-DF2": -2.43, "optB88-vdW": -2.36, "spread": "0.79 eV (25%)"}, "vibrations": "calculated", "log10_prefactor_per_second_at_250_C": 13.0, "notes_on_the_results": {"doubts": ["By r²SCAN+rVV10 at 250 °C its H could return within a second, so its rate holds only if that H is carried off.", "On its path the molecule comes near its periodic image, so the values include that contact."]}}, "other_reactions": [{"equation": "HfCp(OMe)₃ → Hf(C₅H₅)(OMe)₂* + OMe*", "doubts": ["Some of these results are doubtful; see the notes after them."], "r²SCAN+rVV10": {"reaction_energy_eV": -2.85}, "notes_on_the_results": {"doubts": ["At 250 °C its product mostly falls back.", "Its reaction energy is that of a lower form of the product, to which no way was calculated."]}}]}, "HfO₂": {"whole_molecule": {"held_by": "2 bonds between its O and the face's Hf, 2 bonds between its Hf and the face's O and 2 hydrogen bonds between its O and the face's H", "shortest_distances_Å": {"its O to the face's Hf": 2.15, "its Hf to the face's O": 2.15, "its O to the face's H": 1.72}, "its_most_stretched_bond": "Hf–O, by 13%", "bader_charge_of_the_bound_molecule_e": 0.02, "binding_energy_eV": {"r²SCAN+rVV10": -2.9, "rev-vdW-DF2": -2.28, "optB88-vdW": -2.66, "HSE06-D3(BJ)": -2.79, "ωB97M-V": -3.03, "spread": "0.75 eV (26%)"}, "vibrations": "calculated", "desorption": {"log10_prefactor_per_second_at_250_C": 24.8, "log10_rate_constant_per_second": {"r²SCAN+rVV10": [-8.3, -2.0, 2.3], "rev-vdW-DF2": [-0.9, 4.0, 7.3], "optB88-vdW": [-5.4, 0.3, 4.3], "HSE06-D3(BJ)": [-6.9, -0.8, 3.3], "ωB97M-V": [-9.8, -3.2]}}}, "fastest_reaction_by_r²SCAN+rVV10_at_250_C": {"equation": "O–H* + HfCp(OMe)₃ → O–Hf(C₅H₅)(OMe)₂* + MeOH", "sort": "exchange of its OMe with the face's O–H", "lengths_at_its_top_Å": {"O–H, parting": 1.33, "H–O, forming": 1.14, "Hf–O, forming": 2.13}, "reaction_energy_with_the_by_product_in_the_gas_eV": {"r²SCAN+rVV10": -1.42, "rev-vdW-DF2": -1.11, "optB88-vdW": -1.35, "HSE06-D3(BJ)": -1.52}, "the_same_with_the_product_settled_to_a_lower_form_which_the_rates_do_not_use_eV": {"r²SCAN+rVV10": -1.6, "rev-vdW-DF2": -1.27, "optB88-vdW": -1.51, "HSE06-D3(BJ)": -1.71, "ωB97M-V": -1.67, "spread": "0.44 eV (27%)"}, "vibrations": "calculated", "log10_prefactor_per_second_at_250_C": 13.7, "notes_on_the_results": {"doubts": ["A neighbouring proton served, and at the path's end its group hasn't got the reacting group's own in return."]}}, "other_reactions": [{"equation": "O–H* + HfCp(OMe)₃ → O–Hf(OMe)₃* + CpH", "r²SCAN+rVV10": {"reaction_energy_with_the_by_product_in_the_gas_eV": -1.61, "the_same_with_the_product_settled_to_a_lower_form_which_the_rates_do_not_use_eV": -1.75}}, {"equation": "HfCp(OMe)₃ → Hf(C₅H₅)(OMe)₂* + OMe*", "r²SCAN+rVV10": {"reaction_energy_eV": -2.4}, "notes_on_the_results": {"doubts": ["At 250 °C its product mostly falls back.", "A path with a saddle 0.42 eV lower was passed over, for its poorer product or its other stages."]}}]}}, "inhibitor_on_the_clean_surfaces": {"Ru(0001)": {"whole_molecule": {"held_by": "3 bonds between its C and the face's Ru and 1 bond between its N and the face's Ru", "shortest_distances_Å": {"its C to the face's Ru": 2.15, "its N to the face's Ru": 2.21}, "its_most_stretched_bond": "C–C, by 4%", "bader_charge_of_the_bound_molecule_e": -0.29, "binding_energy_eV": {"r²SCAN+rVV10": -3.48, "rev-vdW-DF2": -3.03, "optB88-vdW": -2.75, "spread": "0.73 eV (21%)"}, "vibrations": "calculated", "desorption": {"log10_prefactor_per_second_at_250_C": 19.0, "log10_rate_constant_per_second": {"r²SCAN+rVV10": [-22.2, -14.3, -8.9], "rev-vdW-DF2": [-16.8, -10.0, -5.3], "optB88-vdW": [-13.5, -7.2, -3.0], "spread": [8.7, 7.1, 5.9]}}}, "fastest_reaction_by_r²SCAN+rVV10_at_250_C": {"equation": "aniline → NHPh* + H*, by N–H scission", "doubts": ["Some of these results are doubtful; see the notes after them."], "sort": "scission of its N–H bond", "lengths_at_its_top_Å": {"N–H, parting": 1.45}, "bader_charge_of_the_gas's_atoms_at_its_end_e": -1.01, "reaction_energy_eV": {"r²SCAN+rVV10": -3.47, "rev-vdW-DF2": -3.03, "optB88-vdW": -2.73, "spread": "0.74 eV (21%)"}, "vibrations": "calculated and estimated", "log10_prefactor_per_second_at_250_C": 13.3, "notes_on_the_results": {"doubts": ["By r²SCAN+rVV10 at 250 °C its H could return within a second, so its rate holds only if that H is carried off.", "Its reaction energy is that of a lower form of the product, to which no way was calculated."]}}, "other_reactions": [{"equation": "aniline → C₆H₆N* + H*, by C–H scission", "r²SCAN+rVV10": {"reaction_energy_eV": -3.14}}]}, "HfO₂": {"whole_molecule": {"held_by": "1 bond between its N and the face's Hf and 1 hydrogen bond between its H and the face's O", "shortest_distances_Å": {"its N to the face's Hf": 2.45, "its H to the face's O": 1.93}, "bader_charge_of_the_bound_molecule_e": 0.05, "binding_energy_eV": {"r²SCAN+rVV10": -1.4, "rev-vdW-DF2": -1.18, "optB88-vdW": -1.42, "HSE06-D3(BJ)": -1.54}, "vibrations": "calculated", "desorption": {"log10_prefactor_per_second_at_250_C": 18.3, "log10_rate_constant_per_second": {"r²SCAN+rVV10": [3.1, 6.0, 8.0], "rev-vdW-DF2": [5.7, 8.1, 9.7], "optB88-vdW": [2.8, 5.8, 7.8], "HSE06-D3(BJ)": [1.4, 4.7, 6.9], "ωB97M-V": [1.9, 5.1, 7.2], "spread": [4.3, 3.4, 2.8]}}}, "fastest_reaction_by_r²SCAN+rVV10_at_250_C": {"equation": "OH* + aniline → NHPh* + H₂O", "sort": "condensation of its N–H with the face's O–H group", "lengths_at_its_top_Å": {"N–H, parting": 1.44, "H–O, forming": 1.11, "Hf–N, forming": 2.28}, "reaction_energy_with_the_by_product_in_the_gas_eV": {"r²SCAN+rVV10": 0.28, "rev-vdW-DF2": 0.39, "optB88-vdW": 0.29, "HSE06-D3(BJ)": 0.1, "ωB97M-V": 0.25, "spread": "0.29 eV (104%)"}, "desorption_barrier_of_the_by_product_eV": {"r²SCAN+rVV10": 0.63, "rev-vdW-DF2": 0.58, "optB88-vdW": 0.65, "HSE06-D3(BJ)": 0.58, "ωB97M-V": 0.6, "spread": "0.07 eV (11%)"}, "vibrations": "calculated", "log10_prefactor_per_second_at_250_C": 13.2}, "other_reactions": [{"equation": "aniline → aniline*, which only swaps a proton with the face", "doubts": ["Some of these results are doubtful; see the notes after them."], "r²SCAN+rVV10": {"reaction_energy_eV": -1.37}, "notes_on_the_results": {"doubts": ["At 250 °C its product mostly falls back.", "Its saddle is very loose, or another motion's.", "Bonds other than its own changed too, and the energies include that.", "Its product is the whole molecule again, so its energy is no scission's, and its rate is only that of the swap."]}}]}}, "inhibitor_layers": {"Ru(0001)": {"form": "a layer of C₆H₆N from aniline, held by N–Ru and C–Ru bonds (aniline → C₆H₆N* + ½ H₂)", "molecules_in_the_cell": 3, "molecules_per_nm2": 1.9, "height_Å": 2.6, "bonds_to_the_face": {"N–Ru": {"for_each_molecule": 1.0, "mean_Å": 2.14}, "C–Ru": {"for_each_molecule": 4.7, "mean_Å": 2.28}}, "share_of_the_face_hidden_from_above": 0.74, "widest_opening_from_above_Å": 3.6, "widest_opening_with_one_missing_Å": 6.8, "energy_of_adding_the_first_eV": {"r²SCAN+rVV10": -2.85, "rev-vdW-DF2": -2.47, "optB88-vdW": -2.26, "spread": "0.59 eV (21%)"}, "loss_by_H₂O": {"equation": "C₆H₆N* + H₂O → aniline + OH*", "doubts": ["Some of these results are doubtful; see the notes after them."], "note": "In r²SCAN+rVV10 its top is crossed far faster than this, and the rate is set by the escape of what leaves.", "reaction_energy_with_the_by_product_adsorbed_eV": {"rev-vdW-DF2": -0.86, "optB88-vdW": -0.87}, "reaction_energy_with_the_by_product_in_the_gas_eV": {"r²SCAN+rVV10": 2.12, "rev-vdW-DF2": 1.84, "optB88-vdW": 1.59, "spread": "0.53 eV (25%)"}, "the_same_with_the_product_settled_to_a_lower_form_which_the_rates_do_not_use_eV": {"r²SCAN+rVV10": 1.93, "rev-vdW-DF2": 1.71}, "vibrations": "calculated", "notes_on_the_results": {"doubts": ["The layer is crowded, in that its weakest molecule gains 0.5 eV less than a lone one in r²SCAN+rVV10. Any one molecule's loss can relieve that, so a fast loss may only thin the layer."]}}}, "HfO₂": {"form": "a layer of C₆H₆N from aniline, held by N–Hf bonds, in place of some of the face's OH (aniline + OH* → C₆H₆N* + H₂O)", "molecules_in_the_cell": 5, "molecules_per_nm2": 4.2, "height_Å": 4.2, "bonds_to_the_face": {"N–Hf": {"for_each_molecule": 1.6, "mean_Å": 2.26}}, "share_of_the_face_hidden_from_above": 0.95, "widest_opening_from_above_Å": 1.2, "widest_opening_with_one_missing_Å": 2.3, "face's_protons_left_in_the_cell": {"O–H": 3}, "energy_of_adding_the_first_eV": {"r²SCAN+rVV10": 0.23, "rev-vdW-DF2": 0.34, "optB88-vdW": 0.24, "HSE06-D3(BJ)": 0.04, "ωB97M-V": 0.19, "spread": "0.30 eV (130%)"}, "loss_by_heat": {"equation": "C₆H₆N* + H* → aniline", "doubts": ["Some of these results are doubtful; see the notes after them."], "reaction_energy_with_the_by_product_in_the_gas_eV": {"r²SCAN+rVV10": 1.11, "rev-vdW-DF2": 0.84, "optB88-vdW": 1.06, "HSE06-D3(BJ)": 1.26, "ωB97M-V": 1.13, "spread": "0.42 eV (38%)"}, "vibrations": "calculated and estimated", "log10_rate_per_molecule_per_second": {"r²SCAN+rVV10": [4.8, 6.9], "rev-vdW-DF2": [4.3, 6.7, 8.0], "optB88-vdW": [0.9, 4.2, 6.4], "HSE06-D3(BJ)": [0.2, 3.6, 5.9], "ωB97M-V": [0.3, 3.7, 6.0]}, "notes_on_the_results": {"doubts": ["A stretch of its way has no located saddle, and a higher one may lie there.", "Its top has no imaginary vibration among the atoms that were moved, so it's very flat, or needs more of the face to move.", "The layer is crowded, in that its weakest molecule gains 0.5 eV less than a lone one in r²SCAN+rVV10. Any one molecule's loss can relieve that, so a fast loss may only thin the layer."]}}, "loss_by_H₂O": {"equation": "C₆H₆N* + H₂O → aniline + OH*", "doubts": ["Some of these results are doubtful; see the notes after them."], "reaction_energy_with_the_by_product_in_the_gas_eV": {"r²SCAN+rVV10": -0.2, "rev-vdW-DF2": -0.23, "optB88-vdW": -0.03, "HSE06-D3(BJ)": 0.04, "ωB97M-V": -0.04, "spread": "0.27 eV (135%)"}, "vibrations": "calculated", "notes_on_the_results": {"doubts": ["A stretch of its way has no located saddle, and a higher one may lie there.", "One of its bonds parts where no saddle was located, so its saddle is that of another stage.", "The layer is crowded, in that its weakest molecule gains 0.5 eV less than a lone one in r²SCAN+rVV10. Any one molecule's loss can relieve that, so a fast loss may only thin the layer."]}}, "notes_on_the_results": {"doubts": ["At 200 °C, with the inhibitor at 100 Pa and what it gives off at 0.1 Pa, this layer's free energy is about 1.2 eV a cell above that of the clean face, by r²SCAN+rVV10 and a lone molecule's thermal terms. So it would fill only with more of the inhibitor, or less of that gas."]}}}, "precursor_on_a_full_layer": {"Ru(0001)": {"not_searched": ["No further reaction was searched, since in the learned potential the precursor reacts freely with the face itself."], "whole_molecule": {"held_by": "bonding of its Hf to an inhibitor's N, bonding of its O to the face's Ru and hydrogen bonding of its O to an inhibitor's H", "shortest_distances_Å": {"its O to an inhibitor's H": 2.29, "its O to the face's Ru": 2.34, "its Hf to an inhibitor's N": 2.27}, "bader_charge_of_the_bound_molecule_e": -0.06, "binding_energy_eV": {"r²SCAN+rVV10": -1.18, "rev-vdW-DF2": -0.8, "optB88-vdW": -1.05, "spread": "0.38 eV (32%)"}, "vibrations": "estimated", "desorption": {"log10_prefactor_per_second_at_250_C": 23.2, "log10_rate_constant_per_second": {"r²SCAN+rVV10": [10.0, 12.6, "at once"], "rev-vdW-DF2": ["at once", "at once", "at once"], "optB88-vdW": [11.5, "at once", "at once"]}}}, "fastest_reaction_by_r²SCAN+rVV10_at_250_C": {"equation": "HfCp(OMe)₃ → C₈H₁₃HfO₃* + H*, by C–H scission", "doubts": ["Some of these results are doubtful; see the notes after them."], "sort": "scission of one of its C–H bonds", "lengths_at_its_top_Å": {"C–H, parting": 1.43}, "reaction_energy_eV": {"r²SCAN+rVV10": -1.52, "rev-vdW-DF2": -1.21, "optB88-vdW": -1.21, "spread": "0.31 eV (20%)"}, "vibrations": "estimated", "log10_prefactor_per_second_at_250_C": 13.5, "notes_on_the_results": {"doubts": ["By r²SCAN+rVV10 at 250 °C its H could return within a second, so its rate holds only if that H is carried off."]}}}, "HfO₂": {"note": "These take the layer as given, though r²SCAN+rVV10 doesn't show it to stay at 150 or 250 or 350 °C.", "not_searched": ["The clean face's reaction HfCp(OMe)₃ → Hf(C₅H₅)(OMe)₂* + OMe* wasn't searched here."], "whole_molecule": {"held_by": "no bond or hydrogen bond, going by distances", "shortest_distances_Å": {"its Hf to an inhibitor's H": 3.27}, "height_of_its_Hf_above_the_undisturbed_layer's_highest_heavy_atom_Å": 1.4, "bader_charge_of_the_bound_molecule_e": -0.02, "binding_energy_eV": {"r²SCAN+rVV10": -0.73, "rev-vdW-DF2": -0.58, "optB88-vdW": -0.85, "HSE06-D3(BJ)": -0.74, "ωB97M-V": -0.82, "spread": "0.27 eV (37%)"}, "vibrations": "estimated", "desorption": {"log10_prefactor_per_second_at_250_C": 18.3, "log10_rate_constant_per_second": {"r²SCAN+rVV10": [11.0, 12.4, "at once"], "rev-vdW-DF2": [12.7, "at once", "at once"], "optB88-vdW": [9.6, 11.3, 12.4], "HSE06-D3(BJ)": [10.9, 12.3, "at once"], "ωB97M-V": [9.9, 11.6, 12.6], "spread": [3.1, null, null]}}}, "fastest_reaction_by_r²SCAN+rVV10_at_250_C": {"equation": "[C₆H₆N]* + HfCp(OMe)₃ → OMe* + [C₆H₆N]Hf(C₅H₅)(OMe)₂, where the inhibitor's group is in square brackets", "sort": "an attack at the N that anchors the inhibitor, with a ligand going to the face's Hf", "lengths_at_its_top_Å": {"Hf–O, parting": 2.11, "Hf–N, forming": 3.06, "O–Hf, forming": 2.53}, "reaction_energy_with_the_by_product_in_the_gas_eV": {"r²SCAN+rVV10": -0.05, "rev-vdW-DF2": -0.06, "optB88-vdW": 0.01, "HSE06-D3(BJ)": 0.03, "ωB97M-V": 0.01, "spread": "0.09 eV"}, "desorption_barrier_of_the_by_product_eV": {"r²SCAN+rVV10": 0.75, "rev-vdW-DF2": 0.65, "optB88-vdW": 0.96, "HSE06-D3(BJ)": 0.85, "ωB97M-V": 0.86, "spread": "0.31 eV (41%)"}, "vibrations": "calculated and estimated", "log10_prefactor_per_second_at_250_C": 7.5}, "other_reactions": [{"equation": "O–H* + HfCp(OMe)₃ → O–Hf(C₅H₅)(OMe)₂* + MeOH", "doubts": ["Some of these results are doubtful; see the notes after them."], "r²SCAN+rVV10": {"reaction_energy_with_the_by_product_in_the_gas_eV": 1.4}, "notes_on_the_results": {"doubts": ["Its saddle wasn't followed down to the reactants and the products.", "The search drew one of the face's own O atoms 2.9 Å up, and the energies include that. No barrier to that was calculated.", "The search drew one of the face's own O atoms 2.8 Å up in the products, and the energies include that. No barrier to that was calculated.", "Other bonds changed too, or an inhibitor was pushed up, and the energies include that."]}}]}}, "precursor_on_a_layer_with_one_molecule_missing": {"Ru(0001)": {"not_searched": ["No further reaction was searched, since in the learned potential the precursor reacts freely with the face itself."], "whole_molecule": {"held_by": "bonding of its O to the face's Ru and bonding of its Hf to the face's Ru", "shortest_distances_Å": {"its Hf to the face's Ru": 3.12, "its O to the face's Ru": 2.15}, "height_of_its_Hf_above_the_undisturbed_layer's_highest_heavy_atom_Å": 0.6, "bader_charge_of_the_bound_molecule_e": -0.12, "binding_energy_eV": {"r²SCAN+rVV10": -1.94, "rev-vdW-DF2": -1.37, "optB88-vdW": -1.54, "spread": "0.57 eV (29%)"}, "vibrations": "estimated", "desorption": {"log10_prefactor_per_second_at_250_C": 23.0, "log10_rate_constant_per_second": {"r²SCAN+rVV10": [0.9, 5.1, 8.0], "rev-vdW-DF2": [7.7, 10.6, 12.6], "optB88-vdW": [5.6, 8.9, 11.2], "spread": [6.8, 5.5, 4.6]}}}, "fastest_reaction_by_r²SCAN+rVV10_at_250_C": {"equation": "HfCp(OMe)₃ → C₈H₁₃HfO₃* + H*, by C–H scission", "sort": "scission of one of its C–H bonds", "lengths_at_its_top_Å": {"C–H, parting": 1.32}, "reaction_energy_eV": {"r²SCAN+rVV10": -2.72, "rev-vdW-DF2": -2.07, "optB88-vdW": -2.07, "spread": "0.65 eV (24%)"}, "vibrations": "estimated", "log10_prefactor_per_second_at_250_C": 12.7}}, "HfO₂": {"note": "These take the layer as given, though r²SCAN+rVV10 doesn't show it to stay at 150 or 250 or 350 °C.", "doubts": ["Some of these results are doubtful; see the notes after them."], "not_searched": ["The clean face's reaction HfCp(OMe)₃ → Hf(C₅H₅)(OMe)₂* + OMe* wasn't searched here."], "whole_molecule": {"held_by": "no bond or hydrogen bond, going by distances", "shortest_distances_Å": {"its Hf to an inhibitor's H": 3.03}, "height_of_its_Hf_above_the_undisturbed_layer's_highest_heavy_atom_Å": 0.0, "bader_charge_of_the_bound_molecule_e": -0.01, "binding_energy_eV": {"r²SCAN+rVV10": -0.98, "rev-vdW-DF2": -0.82, "optB88-vdW": -1.21, "HSE06-D3(BJ)": -1.07, "ωB97M-V": -1.13, "spread": "0.39 eV (40%)"}, "vibrations": "estimated", "desorption": {"log10_prefactor_per_second_at_250_C": 18.3, "log10_rate_constant_per_second": {"r²SCAN+rVV10": [7.9, 9.9, 11.3], "rev-vdW-DF2": [9.9, 11.6, 12.6], "optB88-vdW": [5.2, 7.7, 9.4], "HSE06-D3(BJ)": [6.9, 9.1, 10.6], "ωB97M-V": [6.1, 8.5, 10.1], "spread": [4.7, 3.9, 3.2]}}}, "other_reactions": [{"doubts": ["Its way in between the inhibitors wasn't followed all the way from the gas, and may have a higher point.", "Some of these results are doubtful; see the notes after them."], "r²SCAN+rVV10": {"reaction_energy_with_the_by_product_in_the_gas_eV": -0.59}, "notes_on_the_results": {"doubts": ["Other bonds changed too, or an inhibitor was pushed up, and the energies include that."]}}], "notes_on_the_results": {"doubts": ["The whole precursor also has a lower state between the inhibitors. In r²SCAN+rVV10 it lies at -1.62 eV from the gas, and a held structure on that way in at -0.38. The rates don't wait in it, and so may be too high where it's cool."]}}}, "comparison": {"about": "These are calculated steps on ideal slabs, and no forecast of whether or where a film grows, even where the methods agree. A rule that we built on such steps called 22 of 50 published cases of selective deposition rightly (44%), where always saying “no selectivity” gets 25. What follows comes from the same states as the rates above. The precursor's uptake is how often an empty site gains it for at least a second. Where the bound molecule stays that long, every collision is assumed to count, less any that a calculated saddle before that state turns back. Otherwise it's the collisions times the chance of its likeliest reaction that leaves its central atom there. It has a range where a product can fall back or carry that atom off, or where the whole molecule, if it ignored its neighbours, would fill most sites but leaves within a second, as the further step that uses that state up takes a second or no time. Where r²SCAN+rVV10 has a by-product leave within that second, its calculated exit is the further step, and gives no range. By our own criterion the inhibitor stays where a lone molecule takes the layer's form within 100 s at 100 Pa, and then can't return to the gas within a second. A form that loses an H to a metal, or an acidic one to a bare metallic nitride's N or a metal's adsorbed O (whose hop to the metal is assumed), stays instead unless it's over 0.2 eV uphill in free energy, with that H adsorbed or gone as H₂ at 0.1 Pa, and always where we lack the H's energy. The layer is then taken to be complete, unless heat removes one of its molecules, or takes one over the top of a scission on a metal (other than a β hydrogen's), within a second, which may only thin it, and the precursor then has no rate. Nor has it where a form that wouldn't last crosses such a top, or loses one of two fragments other than H, sooner than it returns to the gas. Otherwise, where no form stays the surface is taken to be clean, though a few molecules may still break there, and where only another form does, whose layer wasn't calculated, the precursor has no rate. A layer is full by our own cut-off on what a further molecule gains, and a missing molecule's site is as it was before the inhibitor came. Further bonds, cross-links and reactions of a molecule's leftover ligands are left out, and only a few sorts of loss were searched. A form that has given off a by-product is assumed not to return, though on a hydroxylated oxide it might, by taking a neighbouring OH's proton.", "the_inhibitor's_fate": {"Ru(0001)": {"note": "These leave out its decomposition, which has no calculated rate.", "r²SCAN+rVV10": ["stays unless it decomposes", "stays unless it decomposes", "stays unless it decomposes"], "rev-vdW-DF2": ["stays unless it decomposes", "stays unless it decomposes", "stays unless it decomposes"], "optB88-vdW": ["stays unless it decomposes", "stays unless it decomposes", "stays unless it decomposes"]}, "HfO₂": {"r²SCAN+rVV10": ["thins or decomposes", "thins or decomposes", "thins or decomposes"], "rev-vdW-DF2": ["thins or decomposes", "thins or decomposes", "thins or decomposes"], "optB88-vdW": ["thins or decomposes", "thins or decomposes", "thins or decomposes"], "HSE06-D3(BJ)": ["thins or decomposes", "thins or decomposes", "thins or decomposes"], "ωB97M-V": ["reacts too slowly to stay", "thins or decomposes", "thins or decomposes"]}}, "log10_of_the_precursor's_uptake_on_Ru(0001)_over_that_on_HfO₂": {"without the inhibitor": {"r²SCAN+rVV10": [0.0, 0.0, 0.0], "rev-vdW-DF2": [0.0, 0.0, 0.1], "optB88-vdW": [0.0, 0.0, 0.0], "spread": [0.0, 0.0, 0.1]}}, "at_250_C": {"the inhibitor": "By r²SCAN+rVV10, on Ru(0001) the inhibitor stays unless it decomposes, and on HfO₂ it thins or decomposes. On Ru(0001) one more molecule would still lower the free energy, by about 0.2 eV, so a real layer may be denser, and may block better. On Ru(0001) no rate is given for the layer's loss by heat. On HfO₂ heat removes a better-held molecule of the layer in very roughly 10^-5 s (C₆H₆N* + H* → aniline, +1.1 eV). What that leaves can differ from the calculated gap. On HfO₂ H₂O removes a better-held molecule of the layer in very roughly 10^-4 s (C₆H₆N* + H₂O → aniline + OH*, -0.2 eV). What that leaves can differ from the calculated gap.", "without the inhibitor": "By r²SCAN+rVV10, on Ru(0001) the precursor binds by 3.0 eV and stays, and is assumed to be taken up at every collision, which is an upper limit, as any barrier on its way in is left out. On HfO₂ the precursor binds by 2.9 eV and stays, and is assumed to be taken up at every collision, which is an upper limit, as any barrier on its way in is left out. Its calculated uptake is within tenfold on the two by all 3 methods. It's over 1 s⁻¹ on both by all 3 methods."}}, "run_times": {"about": "Measured hours of all the calculations that this pair draws on, most of which other records share. A card is a GPU.", "programs": ["dft", "dft", "PET-MAD-S 1.6.0", "simple-dftd3 1.7"], "r²SCAN+rVV10": {"core_hours": 1812.2}, "rev-vdW-DF2": {"core_hours": 159.78}, "optB88-vdW": {"core_hours": 173.52}, "HSE06-D3(BJ)": {"core_hours": 310.63, "card_hours": 0.15}, "ωB97M-V": {"core_hours": 640.26, "card_hours": 0.32}, "searches, and other runs": {"core_hours": 797.66, "card_hours": 0.39}}}